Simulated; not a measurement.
{"formula": "CsRb2NpF8", "space_group": "I-4m2", "property": "magnetic ground state among collinear orders", "method": {"name": "r²SCAN+U (U = 1 eV on Np)", "program": "dft", "known_error": "Our tests don't give its error for the magnetic order of a compound of Np or Pu, and it can choose the wrong order, or give one to a crystal that really has none."}, "notes": ["The moments are spins alone, and a site's is that within a sphere whose radius is about 0.4 of its atom's shortest bond.", "The values with spin–orbit coupling rest on a further run, with no atom moved and the spins started along c. All the others leave it out. A small change in an actinide's spin doesn't show that the coupling matters little.", "The moments on neptunium are the spins alone, without the orbital moment, which opposes the spin and is usually as large or larger. The real moments on neptunium, and their order, may be quite different, or they may vanish."], "caution": "Some of these results are doubtful; see the notes after them.", "values": {"magnetic_order": "ferromagnetic", "kind_of_order_is_decided_in_this_method": false, "net_moment_μB_per_formula_unit": 2.0, "magnetisation_T": 0.096, "site_moments_μB": {"Np": 1.8}, "with_spin_orbit": {"sizes_of_spin_moments_μB": {"Np": 1.69}, "net_spin_moment_μB_per_formula_unit": 1.88}, "without_it_on_the_same_k_points": {"sizes_of_spin_moments_μB": {"Np": 1.8}, "net_spin_moment_μB_per_formula_unit": 2.0}, "list_of_orders": [{"order": "spins opposed in none of the Np–Np pairs at 6.21 Å and all at 7.66 Å", "energy_meV_per_magnetic_atom": -0.1}, {"order": "spins opposed in all of the Np–Np pairs at 6.21 Å and half at 7.66 Å", "energy_meV_per_magnetic_atom": 0.0}, {"order": "parallel spins", "energy_meV_per_magnetic_atom": 0}, {"order": "spins opposed in half of the Np–Np pairs at 6.21 Å and half at 7.66 Å", "energy_meV_per_magnetic_atom": 0.0}]}, "structure": {"cell": {"a": 6.206, "c": 12.552}, "sites": [["Cs", "2a", 0, 0, 0], ["Rb", "2b", 0, 0, 0.5], ["Rb", "2c", 0, 0.5, 0.25], ["Np", "2d", 0, 0.5, 0.75], ["F", "16j", 0.202, 0.2926, 0.6497]], "relaxed_in": "r²SCAN+U (U = 1 eV on Np)", "starting_structure": "a calculated one from the Alexandria database"}, "ground_state": {"method": "r²SCAN+U", "program": "dft", "energy_above_hull_meV_per_atom": 6}, "notes_on_the_results": {"notes": ["By their coarse meshes of k-points, the list's energies can be several meV off.", "The lowest orders that were compared lie within 1 meV per magnetic atom of each other, so in this method the crystal would order only below about 10 K, if at all, unless other pairs of spins couple more strongly.", "The magnetic order is undecided, since the lowest states are too close to rank with confidence. One of them has opposed spins and no net moment, and the values are for another.", "This is the lowest state found from five collinear starts. The list's distances and energies, per Np, are from rougher runs with fewer k-points, on the structure relaxed from parallel spins. With the full k-points, and relaxed only where that promised a gain, the best other state lies within 0.1 meV per Np of it. The list leaves out the state without moments, which lies at +2038.", "The electrons with a U may settle in several states, and this is the lowest that a search found in this cell."]}}